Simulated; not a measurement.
{"formula": "Mn3NiN", "space_group": "Pm-3m", "property": "relaxed structure and formation energy", "method": {"name": "r²SCAN", "program": "dft", "known_error": "On magnetic metals in our tests, it missed measured formation enthalpies by 0.08 eV per atom and volumes by 2% on average."}, "notes": ["A learned potential took the relaxation's first steps, and DFT finished it. No distortion of lower symmetry was looked for, except any that an order of spins or orbitals brings, so the crystal may be unstable against one.", "The hull is built from a list of measured and predicted phases of these elements, in the same method. Most of those were relaxed by a learned potential and then loosely by DFT, which in a few left the potential's cell as it was.", "In our tests the cohesive energies of 22 transition metals missed by 0.4 eV per atom on average, and a compound carries its elements' errors in proportion.", "The states at the Fermi level are averaged over about 0.1 eV.", "Our list of phases has no other structure of this formula, so none was compared.", "r²SCAN can give a metal moments that are too large, or that the real one lacks, and can choose the wrong order.", "r²SCAN's large moments on Mn made several metals' volumes over 5% too large in our tests."], "structure": {"cell": {"a": 3.88}, "sites": [["Mn", "3c", 0, 0.5, 0.5], ["Ni", "1a", 0, 0, 0], ["N", "1b", 0.5, 0.5, 0.5]], "relaxed_in": "r²SCAN", "before_relaxation": {"source": "a measured one from the Crystallography Open Database", "space_group": "Pm-3m", "cell": {"a": 3.886}, "sites": [["Mn", "3c", 0, 0.5, 0.5], ["Ni", "1a", 0, 0, 0], ["N", "1b", 0.5, 0.5, 0.5]]}}, "values": {"formation_energy_eV_per_atom": -0.36, "energy_above_hull_meV_per_atom": 53, "cohesive_energy_eV_per_atom": 4.19, "band_gap_eV": 0.0, "states_at_fermi_level_per_eV_per_atom": 0.56, "unenhanced_sommerfeld_coefficient_mJ_per_K2_per_mol_of_atoms": 1.31, "density_g_per_cm3": 6.75, "volume_Å3_per_atom": 11.68, "magnetic_order": "antiferromagnetic", "kind_of_order_is_decided_in_this_method": true, "net_moment_μB_per_formula_unit": 0.0, "dimensions_of_bonding": 3, "is_polar": false, "nearest_neighbours_Å": {"Mn–N": 1.94, "Mn–Ni": 2.74}, "neighbours": {"Mn": "2 N at 1.94 Å (180° apart), 8 Mn at 2.74 Å and 4 Ni at 2.74 Å", "Ni": "12 Mn at 2.74 Å [cuboctahedron]", "N": "6 Mn at 1.94 Å [NMn₆ octahedron]"}, "shortest_distances_of_other_pairs_Å": {"Ni–Ni": 3.88}, "lowest_mixture_of_other_formulas": [{"formula": "Mn3N2", "space_group": "I4/mmm", "share_of_atoms": 0.4, "formation_energy_eV_per_atom": -0.585, "structure_is_from": "the Materials Project"}, {"formula": "MnNi", "space_group": "Pm-3m", "share_of_atoms": 0.4, "formation_energy_eV_per_atom": -0.292, "structure_is_from": "the Materials Project"}, {"formula": "Mn4N", "space_group": "Pm-3m", "share_of_atoms": 0.2, "formation_energy_eV_per_atom": -0.31, "structure_is_from": "the Materials Project"}], "energy_above_that_mixture_meV_per_atom": 53}, "measured": ["Measured at an unlisted temperature: a = 3.886 Å (Fruchart et al., Solid State Communications, 1971; COD 1009044). The relaxed volume is 0.5% smaller.", "The measured magnetic order of its Mn atoms is antiferromagnetic, in a triangular pattern within the (111) planes, by neutron diffraction, on a powder (quoted by Rimmler, thesis, 2024).", "The measured Néel temperature of its Mn atoms is 266 K, by neutron diffraction, on a powder (quoted by Rimmler, thesis, 2024).", "A real order can be non-collinear, or repeat over a longer distance than any of the few arrangements that are calculated.", "Measured: volume 11.74 Å³/atom (diffraction)."], "notes_on_the_results": {"notes": ["The formation energy is relative to antiferromagnetic δ-Mn (lower in r²SCAN than its usual form), ferromagnetic fcc Ni and N₂ molecules.", "The relaxed crystal is itself among the listed phases, one from the Materials Project, and the Materials Project or the COD lists a sample in its space group.", "In its magnetic order, a distortion strains the crystal by up to 0.8% and shifts atoms by up to 0.06 Å, which is averaged out in the structure that is given. Before that averaging, 2/3 of Mn has 2 N at 1.95 Å and 1/3 has 2 N at 1.92 Å."]}, "run_times": {"relaxation_and_ground_state": ["r²SCAN single point, 10 runs (spin-polarised): from 4 s (5 atoms, 256 k-points) to 32 s (10 atoms, 432 k-points, light settings) on 4 vCPUs (AMD EPYC), summing to 1.8 min.", "r²SCAN single point (10 atoms, 810 k-points, spin-polarised): 19 s on 16 vCPUs (AMD EPYC).", "r²SCAN relaxation (5 atoms, 686 k-points, spin-polarised, 8 steps): 27 s on 4 vCPUs (AMD EPYC).", "r²SCAN relaxation, 3 runs (10 atoms, spin-polarised): from 34 s (7×7×7 k-mesh, 5 steps) to 57 s (300 k-points, 5 steps) on 16 vCPUs (AMD EPYC), summing to 2.2 min.", "r²SCAN single point with band energies (10 atoms, 810 k-points, bands at 175 k-points, spin-polarised): 24 s on 16 vCPUs (AMD EPYC).", "Together these used 56 vCPU-minutes."]}}